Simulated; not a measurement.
{"series": "Interstitial Cu at the 90° Shockley partial (single period) in diamond-cubic elements", "what_changes": "the host", "about": "These values are gathered from the members' own records, and the series may have further members that aren't given here. A pair of members is compared in the methods that have both. The methods disagree on it if two put it in opposite orders, each by more than any stated margin, and it's otherwise too close to tell if one is within that margin. Signs are counted likewise. A percentage is null where the mean size is within the margin. Agreement between methods doesn't show that they're right.", "quantities": [{"quantity": "the binding energy at the best place found, with the Fermi level at mid-gap unless a note says otherwise, in eV (positive for attraction)", "methods_and_checks": ["Plane-wave PAW DFT, on periodic arrays of dislocations 1 to 4 nm apart. r²SCAN relaxed the structures, and the other methods are single points. This kind of calculation missed its small check against measurements. In Si, r²SCAN binds neutral O 44% and neutral B 90% more strongly than measured, and neutral Au 53% more weakly, though measurements average over sites. A weaker check of sites, mostly against images of nitride alloys, passed with 9 of 10: in eight cases in GaN, AlN and diamond (four from one experiment) r²SCAN puts the solute on the observed side of the core, as its size alone would, and in GaN it picks the dislocation that gathers more Al, but not the one that gathers more Mg. Binding energies in other hosts, and the charge levels, are unchecked."], "members": [{"member": "Si", "note": "Its charge is +1 at the core and +1 in the perfect crystal. Its record lists doubts.", "r²SCAN": 0.43, "HSE06": 0.39, "dielectric-dependent r²SCAN hybrid": 0.41}, {"member": "Ge", "note": "Its charge is −1 at the core and +1 in the perfect crystal. Its record lists doubts.", "r²SCAN": 0.81, "HSE06": 0.66, "dielectric-dependent r²SCAN hybrid": 0.78}], "agreement": {"margin": 0.03, "all methods": {"on_each_member's_sign": {"agree": 2, "disagree": 0}, "on_each_pair's_order": {"agree": 1, "disagree": 0}}, "HSE06 against r²SCAN": {"on_each_member's_sign": {"agree": 2, "disagree": 0}, "on_each_pair's_order": {"agree": 1, "disagree": 0}, "mean_difference": -0.095, "mean_absolute_difference_as_percent_of_the_mean_size": 15.3, "mean_absolute_difference_in_changes_between_members_as_percent_of_their_mean_size": 28.9}, "dielectric-dependent r²SCAN hybrid against r²SCAN": {"on_each_member's_sign": {"agree": 2, "disagree": 0}, "on_each_pair's_order": {"agree": 1, "disagree": 0}, "mean_difference": -0.025, "mean_absolute_difference_as_percent_of_the_mean_size": 4.0, "mean_absolute_difference_in_changes_between_members_as_percent_of_their_mean_size": 2.6}}}]}